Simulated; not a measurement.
{"formula": "CrSi2", "space_group": "P6_222", "property": "relaxed structure and ground state", "method": {"name": "optB86b-vdW", "program": "VASP 6.6.1", "in_general": "The crystal is relaxed with density functional theory in VASP, a plane-wave PAW code, using optB86b-vdW, a nonlocal van der Waals functional, with spin. DFT starts from a learned potential's guess (PET-MAD or PET-OMat) where that lies near the starting structure, and from the starting structure too where the guess goes far. A few collinear magnetic orders are tried wherever a moment survives, and the relaxation keeps the starting symmetry unless such an order lowers it. All this is at 0 K, for perfectly ordered crystals, without zero-point energy, spin–orbit coupling or a Hubbard U. VASP gives the energies, forces and stresses, and our own optimiser moves the atoms and the cell, with the stress corrected for the finite cutoff."}, "structure": {"cell": {"a": 4.398, "c": 6.349}, "sites": [["Cr", "3c", 0.5, 0, 0], ["Si", "6i", 0.1663, 0.3326, 0]], "relaxed_in": "optB86b-vdW", "starting_structure": "a measured one from the Crystallography Open Database", "before_relaxation": {"space_group": "P6_222", "cell": {"a": 4.422, "c": 6.351}, "sites": [["Cr", "3c", 0.5, 0, 0], ["Si", "6i", 0.1667, 0.3334, 0]]}}, "values": {"volume_Å3_per_atom": 11.82, "density_g_per_cm3": 5.07, "formation_energy_eV_per_atom": -0.331, "band_gap_eV": 0.36, "least_direct_gap_eV": 0.53, "magnetic_order": "none"}, "measured": ["Measured at an unlisted temperature: a = 4.422 Å and c = 6.351 Å (Arkiv foer Kemi, Mineralogi och Geologi, A 11, 1, 1934; COD 1010033). Cells that old were often given in kX units, and so may be 0.2% too short. The relaxed volume is 1.1% smaller. In the measured cell, the relaxed fractional coordinates put every atom within 0.01 Å of its measured place."], "notes_on_the_results": {"notes": ["Relaxed CrSi₂: space group P6_222, 9 atoms in the primitive cell, 11.82 Å³ per atom, 5.07 g/cm³", "Neighbours: Cr has 10 Si (4 at 2.47 and 6 at 2.54 Å) and 4 Cr at 3.05 Å. Si has 5 Si (2 at 2.47, 1 at 2.53 and 2 at 2.54 Å) and 5 Cr (2 at 2.47 and 3 at 2.54 Å).", "Formation energy: −0.331 eV per atom, from antiferromagnetic bcc Cr (space group Im-3m) and Si (space group Fd-3m).", "Magnetism: no moments survive from a start with parallel spins.", "Band gap (optB86b-vdW): 0.36 eV, indirect, from L to M. The least direct gap is 0.53 eV, at L."]}, "run_times": {"this_calculation": ["VASP, optB86b-vdW single point, 3 runs (9 atoms): from 39 s (245 k-points) to 66 s (48 k-points, spin-polarised, light settings) on 16 vCPUs, summing to 2.4 min.", "The learned potential PET-OMat, finite-difference Hessian to precondition DFT's relaxation (9 atoms): 8 s on 4 vCPUs (Intel Xeon).", "VASP, optB86b-vdW relaxation (9 atoms, 108 k-points, 3 steps): 78 s on 16 vCPUs (Intel Xeon).", "VASP, optB86b-vdW single point with band energies (9 atoms, 245 k-points, bands at 131 k-points): 85 s on 16 vCPUs (AMD EPYC).", "Together these used 83 vCPU-minutes."]}}